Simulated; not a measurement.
{"formula": "Li3SrNbN3", "space_group": "R-3", "property": "band gap", "method": {"name": "HSE06, without phonons or spin–orbit coupling, but for the values that name the coupling", "program": "dft", "known_error": "In our tests on 150 semiconductors to which it gave 1 to 4 eV, HSE06 missed the measured gap by 0.3 eV on average, and was up to about 1 eV too narrow in ionic ones."}, "notes": ["Coordinates of k are in the reciprocal axes of the conventional cell."], "values": {"band_gap_eV": 3.25, "gap_type": "direct", "valence_top_at": "zone-boundary point k = (0.5, 0, 0.5)", "conduction_bottom_at": "zone-boundary point k = (0.5, 0, 0.5)", "least_direct_gap_eV": 3.25, "band_gap_with_spin_orbit_eV": 3.23}, "structure": {"cell": {"a": 6.121, "c": 19.778}, "sites": [["Li", "18f", 0.0381, 0.4142, 0.3666], ["Sr", "6c", 0, 0, 0.1568], ["Nb", "6c", 0, 0, 0.4282], ["N", "18f", 0.0019, 0.6955, 0.407]], "relaxed_in": "r²SCAN", "starting_structure": "a calculated one from the Open Quantum Materials Database"}, "ground_state": {"method": "r²SCAN", "program": "dft", "energy_above_hull_meV_per_atom": 58, "band_gap_eV": 2.59, "magnetic_order": "none"}, "notes_on_the_results": {"notes": ["The gap with spin–orbit coupling is HSE06's, less the 0.02 eV that the coupling takes from the gap in r²SCAN on this structure."]}, "run_times": {"this_property": ["HSE06 single point with band energies (16 atoms, 50 k-points, bands at 4 k-points): 33 s on 16 vCPUs (Intel Xeon).", "r²SCAN+SOC single point with band energies (16 atoms, 50 k-points, with a search for the band edges over many further k-points): 10 s on 16 vCPUs (Intel Xeon).", "Together these used 11 vCPU-minutes.", "Of these, the runs added for a study of the band edges with spin–orbit coupling (methods run: r²SCAN+SOC) used 2.7 vCPU-minutes.", "A calculation may also rest on runs that weren't added for it."]}}